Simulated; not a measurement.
{"step": "Sc(Me-amd)Cp2* → ScCp2* + Me-amd*", "covered_by": "CH3CH(CH2)CH3*, 5 in the cell, or 2.5 a nm²", "abbreviations": {"CH3CH(CH2)CH3": "isobutyl, C4H9", "Me-amd": "N,N'-dimethylacetamidinate, C4H9N2", "Cp": "cyclopentadienyl, C5H5"}, "face": "Al₃Sc(111)", "about": "Part of a network of reactions for the thermal atomic layer deposition of Al3Sc on itself. The slab was cut from the crystal at rev-vdW-DF2's lattice (a = 4.094 Å), and is 7.3 Å thick, with its lowest 50% of atoms held and Al and Sc outermost. In rev-vdW-DF2 it had the lowest surface energy of 9 endings of 5 low-index faces that aren't polar, each in its smallest cell, at chemical potentials midway between those of the film's equilibria with its two neighbouring solids. In rev-vdW-DF2's tests of this slab with Cl, CO and an adatom, a finer k-mesh than the energies' moved an energy of adsorption by up to 0.03 eV (2.3%), a wider cell (where the site was the same) by 0.04 eV (2.8%), and more held layers by 0.11 eV (7.6%), where the percentages are of those energies' mean size.", "method": "Plane-wave PAW DFT in our DFT code. rev-vdW-DF2 made the structures and vibrations, from starts that learned potentials proposed, and r²SCAN+rVV10, optB88-vdW and RPBE are single points on those structures. optB88-vdW is close kin to rev-vdW-DF2, so their agreement shows little. RPBE has no dispersion, so it binds large fragments too weakly, to the slab and to each other. A star marks what is adsorbed. Energies are electronic, with no zero-point energy unless they say so. PET-MAD ran with D3 dispersion. The slab is Al84Sc28, with its lowest 56 atoms held, in a cell of 2.03 nm² by 27.5 Å, with a dipole correction. Its k-mesh is 2×2 shifted for structures and 2×2 shifted for energies, which are extrapolated from a Gaussian smearing of 0.2 eV. Each energy had a search for lower electronic states. rev-vdW-DF2's also tested for a magnet, and the other methods have spin only where it found one. In a bond or a structure the slab's atoms are marked (s) and the layer's (l), and z is from the slab's highest atom under the layer alone. Atoms count as bonded within 1.22 times the sum of their covalent radii plus 0.1 Å, and hollows of different stacking aren't told apart. Wavenumbers are with the slab held still, so by the reduced mass the stretch of a bond to one of its atoms is too low, by up to about half where that atom is much the lighter. The layer is held still too, so the stretch of a heavy atom's bond to one of its light atoms can be several times too low. The layer's copies are spectators, and whatever the equation names is added to them. Every structure has that same count, which stay whole on the slab but are arranged anew, and its energy is taken against the layer alone, as its own search arranged it, which needn't be the lowest way. What is added can squeeze the spectators into the rest of a small cell, which can cost more than on a wide face at this coverage. Only a metal atom that is added, bare or in a complex, may bond to spectators, and not if one of its ligands is their like. Any other bond to one counts as another species, and so as another step. Whether such a layer would form, or last at a process's temperature, isn't tested here. Each reactant and product is at its lowest found, in a cell of its own with the whole layer. But Sc(Me-amd)Cp2* was sought by landing the free molecule, so a lower form may lie behind a barrier. A path may pass through such a form, and the values still count from the given one.", "the_layer_alone_in_rev-vdW-DF2": {"copies_by_their_bonds": {"C to 1 Al and 1 Sc; H to 1 Sc": 5}}, "search": "The learned potential PET-MAD began 32 scans, tried tops in 48 further arrangements of the spectators, and refined the lowest. Another search began from a low pose of Sc(Me-amd)Cp2* that DFT had relaxed. DFT tried only the lowest few paths, and a lower one may exist. Moves between sites, of the spectators too, are taken to be faster than the step.", "known_errors": ["Against 15 barriers of small molecules on Ru, Rh, Ir and NiAl, derived from measurements (three are those of functionals that match molecular beams, one of them RPBE), the mean absolute error was 0.41 eV (46% of the mean size) in rev-vdW-DF2, 0.50 (55%) in r²SCAN+rVV10, 0.35 (39%) in optB88-vdW and 0.16 (18%) in RPBE. On average rev-vdW-DF2 put the 7 from the gas 0.56 eV (77%) too low, the 5 splittings on the surface 0.29 eV (31%) too low and the 3 recombinations 0.28 eV (22%) too high. In rev-vdW-DF2, 29 differences between them of over 0.2 eV (0.87 on average) were 58% off, and 86% had the right sign. So rev-vdW-DF2 missed our pass mark (0.2 eV and 25%, with differences under 50% off and 85% right in sign). RPBE met it. Trends between faces are barely tested. No measured case had a halogen, a precursor or a large ligand, or was on Mo or a silicide.", "In all 26 whole reactions that were checked against tabulated enthalpies (of metal halides, carbonyls and RuO₄), all four methods put the way from the gaseous precursor to the film too far uphill, by a mean 1.6 to 1.9 eV a molecule (47% to 57% of the mean size). Their spread doesn't show this error, and how it's shared among the steps is unknown.", "That check is of clean faces. Among spectators only two values were checked, water's binding among O on Ru and CO's barrier to burning among O on Rh (with 0.44 of a layer, against the measured 0.5), and the mean absolute error was 0.18 eV (20% of the mean size) in rev-vdW-DF2, 0.33 (37%) in r²SCAN+rVV10, 0.18 (21%) in optB88-vdW and 0.27 (30%) in RPBE. These are too few for a pass.", "A lower arrangement may exist. A fragment that is no step's reactant has seldom had such a start.", "It found one for 1 of the 2 that had none.", "In 14 random cases with no spin in the narrower cells, VASP's r²SCAN+rVV10 gave the saddles' heights over their two ends within 0.008 eV of this program's on average (1.0% of their mean size), and 0.04 eV at worst."], "outcome": "The top is a saddle that was converged on DFT's forces, with a negative curvature along its mode. DFT relaxations from its two sides gave the structures before and after it. Those could stop at 0.05 eV/Å, so either may be a shelf and no true minimum.", "top_above_the_reactants_eV": {"covered": {"rev-vdW-DF2": 2.41, "r²SCAN+rVV10": 2.44, "optB88-vdW": 2.47, "RPBE": 3.72, "range": "1.31 eV, 47% of their mean size (0.06 eV without RPBE)"}}, "top_above_the_free_molecule_eV": {"covered": {"rev-vdW-DF2": 1.04, "r²SCAN+rVV10": 1.07, "optB88-vdW": 0.82, "RPBE": 4.43, "range": "3.61 eV, 196% of their mean size (0.25 eV without RPBE)", "signs": "agree"}}, "rates": {"about": "By transition-state theory, at kT/h over the highest in free energy of the top and the two sides, with no tunnelling, diffusion or count of equivalent paths. Where two fragments meet, a constant is per site, and is to be multiplied by both coverages. The adsorbate's atoms vibrate harmonically on a rigid slab, with imaginary modes and those under 50 cm⁻¹ raised to that, which understates the entropy of what is loosely bound. They leave out the layer's own vibrations and the entropy of its arrangements. The products apart have no energy here, so no rise to them is counted.", "°C": [200, 300, 400], "forward": {"rev-vdW-DF2_zero_point_change_to_the_top_eV": -0.08, "rev-vdW-DF2_prefactor_over_the_top_at_300_°C_per_s": "1.7e+10", "log10_rate_constant_per_s": {"rev-vdW-DF2": [-14.5, -10.2, -7.2], "r²SCAN+rVV10": [-14.9, -10.5, -7.4], "optB88-vdW": [-15.2, -10.8, -7.7], "RPBE": [-28.5, -21.7, -17.0], "range": [14.0, 11.5, 9.8], "range_without_RPBE": [0.7, 0.6, 0.5]}}, "from_the_gas": {"about": "Of an ideal gas that is trapped at every collision, and then either leaves or takes this step, on 15 sites a nm². It assumes a free way to where the path begins, which may be a ready hole in the layer, so the real chance may be orders of magnitude lower.", "collisions_per_site_and_s_at_10_Pa": [5000.0, 4500.0, 4200.0], "log10_chance_per_collision_if_the_way_in_is_free": {"rev-vdW-DF2": [-20.1, -18.1, -16.7], "r²SCAN+rVV10": [-20.4, -18.4, -17.0], "optB88-vdW": [-17.8, -16.3, -15.1], "RPBE": [-56.2, -48.0, -42.1], "range": [38.4, 31.7, 27.0], "range_without_RPBE": [2.6, 2.1, 1.9]}}}, "in_rev-vdW-DF2": {"apart": {"Sc(Me-amd)Cp2*": "C to 1 Sc (×5)"}, "along_the_path": {"before": {"eV_against_the_top_on_the_structures_mesh": -0.4, "parting_Sc1–N6_Å": 2.28, "bonded": "N to 1 Sc; C to 1 Al and 1 Sc (×2); C to 1 Sc (×3)"}, "top": {"eV_against_the_top_on_the_structures_mesh": 0.0, "parting_Sc1–N6_Å": 2.84, "bonded": "N to 1 Al; N to 1 Sc; C to 1 Al and 1 Sc (×2); C to 1 Sc (×3)"}, "after": {"eV_against_the_top_on_the_structures_mesh": -0.48, "parting_Sc1–N6_Å": 4.45, "bonded": "N to 1 Al; N to 1 Sc; C to 1 Sc (×4); C to 1 Al and 1 Sc"}}, "at_the_top": {"bonds_to_the_slab_Å": {"N6–Al(s)": [2.49], "N12–Sc(s)": [2.29], "C17–Al(s)": [2.29], "C17–Sc(s)": [2.37], "C19–Al(s)": [2.15], "C19–Sc(s)": [2.43], "C21–Sc(s)": [2.6], "C23–Sc(s)": [2.62], "C25–Sc(s)": [2.6]}, "own_bonds_Å": {"C2–N6": 1.47, "N6–C7": 1.35, "C7–C8": 1.51, "C7–N12": 1.34, "N12–C13": 1.46, "Sc1–C17": 2.29, "Sc1–C19": 2.28, "C17–C19": 1.56, "Sc1–H20": 2.22, "Sc1–C21": 2.42, "C19–C21": 1.49, "Sc1–C23": 2.55, "C21–C23": 1.41, "Sc1–C25": 2.38, "C17–C25": 1.5, "C23–C25": 1.42, "Sc1–C27": 2.43, "Sc1–C29": 2.44, "C27–C29": 1.42, "Sc1–C31": 2.49, "C29–C31": 1.42, "Sc1–C33": 2.49, "C31–C33": 1.42, "Sc1–C35": 2.45, "C27–C35": 1.42, "C33–C35": 1.42}, "bader_charge_e": -1.54, "bader_charges_e": {"Sc1": 1.61, "C2": 0.31, "N6": -1.21, "C7": 0.96, "C8": -0.01, "N12": -1.2, "C13": 0.3, "C17": -0.62, "C19": -0.68, "C21": -0.27, "C23": -0.15, "C25": -0.28, "C27": -0.15, "C29": -0.16, "C31": -0.15, "C33": -0.15, "C35": -0.17}, "work_function_eV": {"the_layer_alone": 3.83, "with_it": 3.19}, "wavenumbers_cm-1": "106i 48 54 62 78 97 105 116 124 133 145 160 167 181 188 205 214 244 253 271 291 301 311 320 343 350 438 456 503 519 523 558 581 603 606 661 688 724 752 761 771 776 777 807 831 834 843 859 863 869 918 941 978 990 1001 1003 1014 1017 1047 1048 1052 1059 1070 1075 1087 1103 1117 1121 1132 1157 1246 1263 1331 1342 1348 1355 1358 1366 1387 1395 1413 1421 1423 1429 1432 1434 1440 1453 1471 2684 2867 2880 2881 2925 2939 2961 2962 3002 3007 3073 3111 3123 3128 3136 3139 3144 3146 3158", "to_the_nearest_spectators_Å": ["H15–H(l) 1.99", "H5–H(l) 2.27", "H22–H(l) 2.36"]}}, "notes": ["The clean face's top is no saddle.", "The two faces' tops are bound in unlike ways, so their difference includes a change of path.", "In RPBE the reactant lies above the free molecule at this structure, so barriers and rates from that state mean little there."], "run_times": ["a search for a fragment's layers with the learned potential PET-MAD (268 atoms): 8,080 s on 16 vCPUs (Intel Xeon).", "anneals by molecular dynamics, and relaxations with a learned potential, and not DFT (177 atoms): 40 s on one shared H100.", "relaxations with a learned potential, and not DFT (177 atoms): 1 s on one shared H100.", "rev-vdW-DF2 relaxation of a slab in our DFT code, 4 runs (177 atoms): 186 to 305 s each on 16 vCPUs (AMD EPYC, Intel Xeon).", "rev-vdW-DF2 single point on a slab in our DFT code, with a search for lower electronic states, 4 runs (177 to 213 atoms): 93 to 292 s each on 16 vCPUs (AMD EPYC, Intel Xeon).", "a search for a fragment's poses with the learned potential PET-MAD (148 atoms): 2,035 s on 16 vCPUs (AMD EPYC).", "a search for a step's saddles with the learned potential PET-MAD, 3 runs (148 to 213 atoms): 6,558 to 8,027 s each on 16 vCPUs (AMD EPYC, Intel Xeon).", "a search for a fragment's poses among spectators with the learned potential PET-MAD (213 atoms): 1,321 s on 16 vCPUs (AMD EPYC).", "rev-vdW-DF2 search for a saddle and its ends in our DFT code, with the learned potential PET-MAD choosing the steps, 2 runs (213 atoms): 3,920 to 16,715 s each on 16 vCPUs (Intel Xeon).", "r²SCAN+rVV10 single point on a slab in our DFT code, with a search for lower electronic states, 2 runs (177 to 213 atoms): 128 to 179 s each on 16 vCPUs (AMD EPYC).", "optB88-vdW single point on a slab in our DFT code, with a search for lower electronic states, 2 runs (177 to 213 atoms): 68 to 77 s each on 16 vCPUs (Intel Xeon).", "RPBE single point on a slab in our DFT code, with a search for lower electronic states, 2 runs (177 to 213 atoms): 74 to 96 s each on 16 vCPUs (Intel Xeon).", "rev-vdW-DF2 relaxation of a held top in our DFT code, with the learned potential PET-MAD choosing the steps (213 atoms): 484 s on 16 vCPUs (Intel Xeon).", "rev-vdW-DF2 force constants of an adsorbate by finite differences in our DFT code, 6 runs (213 atoms): 973 to 2,839 s each on 16 vCPUs (AMD EPYC, Intel Xeon)."]}